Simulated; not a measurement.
{"formula": "Mg4Ga5Sn", "space_group": "P4/mmm", "property": "orbital make-up of the electronic states", "method": {"name": "r²SCAN, with Löwdin's projections of the states", "program": "our DFT code", "known_error": "In our tests on 61 crystals, our DFT code and VASP agreed within 0.05 eV on a centre and 1 point on a share nine times in ten, but another choice of orbitals often changes a share by 10 to 60% of itself, and typically moves a centre by 0.1 eV, or by 0.3 for an early metal's d and 0.7 for a metal's p."}, "notes": ["Our DFT code projects the states on free atoms' orbitals, made orthogonal by Löwdin's method, and our own script averages over energy, so counts and shares are approximate.", "A shell's centre is the mean energy of the middle 80% of its filled states, over all its element's atoms, and its marks are the means around their 10% and 90% points. Its count includes its share of the bonds, so a formally empty shell has one too.", "Energies are from the Fermi level, and states are counted down to −17 eV. A shell may have gaps between its marks, so its centre is a mean and needn't be a level. Weight in a distant band can pull a mark far out, and the centre too.", "Densities of states are of both spins, and are converged to about 5%, except beside narrow peaks and in dips. Those at the Fermi level are averaged over about 0.1 eV, so beside a steep edge they take in its tail.", "The rest of the states lies in shells that aren't named, such as most elements' outer s, or in no orbital, as between the atoms. Most metals' empty p shells aren't projected on, so their neighbours' counts and shares take in part of that weight.", "These states are calculated without spin–orbit coupling, which would split Sn 5p."], "caution": "The crystal's structure or ground state is in some doubt; see the notes after the results.", "values": {"filled_shells": {"Ga 4s": {"electrons_per_atom": 1.5, "centre_eV": -5.79, "lower_mark_eV": -9.0, "upper_mark_eV": -1.5}, "Ga 4p": {"electrons_per_atom": 2.6, "centre_eV": -3.18, "lower_mark_eV": -7.6, "upper_mark_eV": -0.6}, "Sn 5s": {"electrons_per_atom": 1.5, "centre_eV": -6.47, "lower_mark_eV": -10.7, "upper_mark_eV": -1.4}, "Sn 5p": {"electrons_per_atom": 2.2, "centre_eV": -4.14, "lower_mark_eV": -9.1, "upper_mark_eV": -0.8}}, "states_at_the_fermi_level_per_eV_per_atom": 0.36, "mean_states_per_eV_per_atom_in_ranges_from_the_fermi_level": {"−1.5 to 0 eV": 0.36, "−0.3 to 0 eV": 0.36, "0 to 0.3 eV": 0.37, "0 to 1.5 eV": 0.38}, "shares_at_the_fermi_level_percent": {"Ga 4p": 58, "Ga 4s": 14, "Sn 5p": 9, "Sn 5s": 2, "the rest": 17}, "states_at_the_fermi_level_per_eV_per_atom_of_its_element": {"Ga 4s": 0.1, "Ga 4p": 0.41, "Sn 5s": 0.087, "Sn 5p": 0.33}}, "structure": {"cell": {"a": 3.116, "c": 20.044}, "sites": [["Mg", "2g", 0, 0, 0.0966], ["Mg", "2g", 0, 0, 0.2885], ["Ga", "1c", 0.5, 0.5, 0], ["Ga", "2h", 0.5, 0.5, 0.193], ["Ga", "2h", 0.5, 0.5, 0.387], ["Sn", "1b", 0, 0, 0.5]], "relaxed_in": "r²SCAN", "starting_structure": "a calculated one from the Alexandria database"}, "ground_state": {"method": "r²SCAN", "program": "our DFT code", "energy_above_hull_meV_per_atom": 132, "magnetic_order": "none"}, "notes_on_the_results": {"notes": ["Within 1.5 eV of the Fermi level the density of states, per eV and atom and averaged over about 0.1 eV, is highest (0.40) at +1.00 eV. Within 1.5 eV of the Fermi level it is lowest (0.31) at −0.50 eV.", "The remaining notes are on the crystal's structure and ground state.", "The crystal's relaxation moved far from the starting structure."]}, "run_times": {"this_property": ["Our DFT code, r²SCAN single point with density of states (10 atoms, 363 k-points, 1,764-point k-mesh for the density of states): 16 s on 16 vCPUs (AMD EPYC)."]}}